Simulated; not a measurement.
{"material": "amorphous Ge₀.₆Hf₀.₄O₂ on GaN", "family": "amorphous insulators on GaN and silicon carbide", "design": {"channel": "GaN", "host": "Ge", "guest": "Hf", "share": 0.4, "nitrogen": 0}, "what": "one cell of amorphous Ge₀.₆Hf₀.₄O₂", "formula": "Hf14Ge21O70", "method": "Quenched from the melt with the learned potential PET-MAD, which also gave the vibrations, and relaxed with its cell in r²SCAN (our DFT code). The gap with vibrations is from one snapshot, so its difference from the gap at rest is noisy. A gap is at Γ. It passes over one filled level for every 20 anions, and up to as many empty ones that are spread over fewer than ten atoms. The optical permittivity is from r²SCAN in VASP.", "check_against_measurements": {"summary": "Barriers for holes were compared with 18 photoemission values from three groups, mostly of simple oxides on GaN. A change of insulator within one group's values was 0.63 eV off, against 1.03 eV for predicting no change, but among the metal oxides alone it was hardly better than predicting no change. Barriers for electrons failed the same check (1.6 eV off, no better than no change), and oxynitrides, the interface's own dipole and the other properties are unchecked.", "properties": {"barrier for holes": {"bar": "missed, with an error in a change of 0.63 eV, where 0.5 was allowed and predicting no change gives 1.03", "least_change_taken_as_resolved": "0.65 eV"}}, "failed": {"barrier for electrons": "an error in a change of 1.63 eV, against a bar of 0.50 and 1.60 for predicting no change"}}, "known_limit": "Against 12 measured cases on GaN and SiC, ten of this method's conduction edges were within about 0.8 eV, as often high as low. MgO's was about 3 eV too low, and that of an oxide of Al and Ti 1.5 eV too high. So a change in the barrier for electrons between insulators was no better than predicting none.", "caveats": ["By our own rule, a cell is partly crystallised if its cations' strongest Bragg peak is over half a perfect crystal's. Glassy ones have 0.15 to 0.4 of it, and some lie between.", "The hybrid's gaps of these glasses can miss those of real films by about 2 eV either way. Silica's is 9.9 eV against a measured 8.9 (Afanas'ev and Stesmans, 2000), and MgO's barriers on GaN are 2.3 eV for holes and 0.1 for electrons, against a measured 1.2 and 2.8 (Supardan and colleagues, 2019)."], "quench_ps": 14.7, "partly_crystallised": false, "density_g_cm3": 5.242, "optical_permittivity_zz": 2.966, "gap_ev": {"r2scan": 4.061, "hse06": 5.205, "dielectric_dependent_pbe0": 6.854, "dielectric_dependent_pbe0_with_vibrations": 6.553}, "cations": {"Ge": {"anions_around": 4.048, "median_bond_angstrom": 1.749}, "Hf": {"anions_around": 6.071, "median_bond_angstrom": 2.09}}, "largest_force_left_ev_angstrom": 0.034, "structure_from_learned_potential": {"lattice_angstrom": [[11.869, 0.0, 0.0], [0.0, 11.869, 0.0], [0.0, 0.0, 11.869]], "sites_fractional": [["Ge", 0.9621, 0.9097, 0.9395], ["O", 0.7082, 0.5269, 0.7472], ["Ge", 0.9586, 0.9631, 0.2913], ["Hf", 0.2205, 0.3917, 0.5592], ["Ge", 0.0091, 0.7511, 0.4186], ["O", 0.3938, 0.0892, 0.6861], ["O", 0.0139, 0.7968, 0.8574], ["Hf", 0.3668, 0.1565, 0.5352], ["Hf", 0.0881, 0.0042, 0.5388], ["O", 0.2495, 0.0367, 0.4791], ["Hf", 0.8523, 0.3758, 0.4333], ["O", 0.6492, 0.8304, 0.1151], ["O", 0.4692, 0.0244, 0.4757], ["O", 0.0919, 0.2863, 0.2231], ["O", 0.8414, 0.0415, 0.2353], ["O", 0.969, 0.0132, 0.4297], ["O", 0.6197, 0.0309, 0.2317], ["Ge", 0.2068, 0.041, 0.9598], ["O", 0.5394, 0.4416, 0.6077], ["O", 0.0631, 0.4012, 0.638], ["O", 0.2931, 0.2801, 0.6664], ["Ge", 0.3234, 0.1837, 0.7764], ["O", 0.9601, 0.8189, 0.2894], ["Ge", 0.869, 0.7055, 0.0678], ["Ge", 0.4246, 0.879, 0.9097], ["O", 0.8771, 0.2344, 0.319], ["Hf", 0.7291, 0.7931, 0.5218], ["O", 0.4708, 0.7648, 0.9879], ["O", 0.9746, 0.5829, 0.7529], ["O", 0.8282, 0.6711, 0.9255], ["O", 0.9974, 0.6411, 0.1003], ["O", 0.6076, 0.5323, 0.9612], ["O", 0.7091, 0.1058, 0.4442], ["O", 0.4226, 0.2369, 0.8661], ["Ge", 0.6173, 0.1345, 0.1233], ["O", 0.2053, 0.1169, 0.8317], ["O", 0.5, 0.6246, 0.1777], ["Hf", 0.3586, 0.9512, 0.3701], ["Ge", 0.0742, 0.4199, 0.2769], ["O", 0.3246, 0.5967, 0.333], ["O", 0.8998, 0.8536, 0.0611], ["O", 0.6856, 0.8499, 0.3719], ["Ge", 0.9924, 0.5408, 0.6139], ["Ge", 0.7556, 0.1416, 0.3141], ["O", 0.757, 0.6441, 0.1326], ["Ge", 0.8653, 0.9292, 0.7109], ["O", 0.513, 0.9959, 0.9046], ["O", 0.9163, 0.21, 0.0397], ["Ge", 0.9108, 0.7007, 0.8091], ["O", 0.9337, 0.2342, 0.7822], ["O", 0.2896, 0.5361, 0.5537], ["O", 0.1144, 0.834, 0.4858], ["O", 0.4839, 0.4179, 0.3758], ["Hf", 0.9768, 0.178, 0.1861], ["Hf", 0.5656, 0.1479, 0.8634], ["O", 0.5263, 0.223, 0.5304], ["O", 0.6368, 0.1119, 0.7194], ["O", 0.8563, 0.976, 0.8527], ["O", 0.0601, 0.0355, 0.2149], ["O", 0.6608, 0.3057, 0.855], ["Hf", 0.2428, 0.6807, 0.4681], ["O", 0.3478, 0.072, 0.2599], ["O", 0.0647, 0.0059, 0.9765], ["O", 0.0823, 0.6305, 0.5404], ["Hf", 0.3697, 0.7171, 0.2203], ["Ge", 0.6934, 0.4538, 0.876], ["O", 0.7709, 0.9554, 0.6003], ["O", 0.0983, 0.6601, 0.3341], ["O", 0.3595, 0.7763, 0.5462], ["O", 0.315, 0.2966, 0.4504], ["O", 0.3891, 0.8484, 0.7688], ["Ge", 0.349, 0.1724, 0.1527], ["O", 0.831, 0.7808, 0.7103], ["Ge", 0.5603, 0.3609, 0.4861], ["Ge", 0.9905, 0.2571, 0.6505], ["O", 0.6834, 0.2287, 0.2152], ["Ge", 0.6184, 0.8813, 0.2443], ["O", 0.5773, 0.8683, 0.6038], ["Ge", 0.1165, 0.6444, 0.183], ["O", 0.2793, 0.8066, 0.3414], ["O", 0.8755, 0.5028, 0.5412], ["O", 0.8863, 0.2657, 0.552], ["Hf", 0.3323, 0.4185, 0.3217], ["O", 0.6621, 0.6445, 0.541], ["O", 0.159, 0.5006, 0.1864], ["Hf", 0.617, 0.0481, 0.5699], ["O", 0.5044, 0.6583, 0.7094], ["O", 0.2311, 0.7132, 0.1269], ["O", 0.0016, 0.9604, 0.6725], ["O", 0.3402, 0.3105, 0.1986], ["O", 0.2944, 0.9246, 0.9702], ["O", 0.6882, 0.1395, 0.9925], ["O", 0.4724, 0.8545, 0.2715], ["Ge", 0.4592, 0.7889, 0.6548], ["O", 0.2378, 0.1443, 0.0605], ["O", 0.883, 0.7417, 0.4878], ["Ge", 0.6038, 0.5668, 0.6503], ["O", 0.1626, 0.4245, 0.3977], ["O", 0.8274, 0.414, 0.9284], ["O", 0.0966, 0.1725, 0.5949], ["Hf", 0.8268, 0.2509, 0.9095], ["O", 0.4801, 0.1619, 0.0794], ["O", 0.9402, 0.4574, 0.3118], ["Hf", 0.6006, 0.6699, 0.0595], ["O", 0.6929, 0.3656, 0.4284]]}, "structure_after_r2scan": {"lattice_angstrom": [[12.254, 0.046, 0.057], [0.046, 11.574, 0.153], [0.057, 0.153, 11.492]], "sites_fractional": [["Ge", 0.9575, 0.9178, 0.9486], ["O", 0.7022, 0.5151, 0.7465], ["Ge", 0.9637, 0.975, 0.2974], ["Hf", 0.1911, 0.3521, 0.5399], ["Ge", 0.0238, 0.7554, 0.4337], ["O", 0.4239, 0.1146, 0.7182], ["O", 0.0055, 0.8005, 0.8659], ["Hf", 0.3855, 0.1593, 0.5488], ["Hf", 0.1033, 0.0079, 0.5468], ["O", 0.2685, 0.0348, 0.5094], ["Hf", 0.849, 0.4027, 0.4072], ["O", 0.6559, 0.8329, 0.1161], ["O", 0.4834, 0.0239, 0.4944], ["O", 0.0533, 0.3115, 0.1389], ["O", 0.8398, 0.0427, 0.2452], ["O", 0.9884, 0.0262, 0.436], ["O", 0.6195, 0.0342, 0.2413], ["Ge", 0.2035, 0.0278, 0.9636], ["O", 0.5316, 0.4546, 0.5872], ["O", 0.0493, 0.4017, 0.6385], ["O", 0.2852, 0.2743, 0.6652], ["Ge", 0.3141, 0.1938, 0.7916], ["O", 0.9766, 0.8268, 0.2989], ["Ge", 0.8812, 0.7051, 0.09], ["Ge", 0.4125, 0.8689, 0.9227], ["O", 0.8703, 0.2554, 0.2916], ["Hf", 0.7424, 0.7973, 0.5302], ["O", 0.4578, 0.7624, 0.0244], ["O", 0.964, 0.5815, 0.7585], ["O", 0.8328, 0.6661, 0.9479], ["O", 0.0127, 0.6471, 0.1064], ["O", 0.6249, 0.5305, 0.9762], ["O", 0.7142, 0.1233, 0.448], ["O", 0.3953, 0.2524, 0.8923], ["Ge", 0.6086, 0.1354, 0.1257], ["O", 0.208, 0.1005, 0.8253], ["O", 0.5221, 0.6268, 0.1986], ["Hf", 0.3716, 0.9419, 0.3924], ["Ge", 0.0703, 0.4081, 0.2475], ["O", 0.3358, 0.6014, 0.3206], ["O", 0.8981, 0.8587, 0.0755], ["O", 0.6994, 0.8527, 0.3756], ["Ge", 0.9881, 0.5458, 0.6142], ["Ge", 0.7582, 0.1551, 0.3106], ["O", 0.7737, 0.6441, 0.166], ["Ge", 0.8722, 0.9361, 0.7126], ["O", 0.4863, 0.9947, 0.9262], ["O", 0.8817, 0.1609, 0.0081], ["Ge", 0.9067, 0.7007, 0.8222], ["O", 0.9033, 0.2056, 0.7497], ["O", 0.259, 0.5035, 0.5011], ["O", 0.1323, 0.8416, 0.4882], ["O", 0.4759, 0.4034, 0.3548], ["Hf", 0.9547, 0.1822, 0.1518], ["Hf", 0.5329, 0.1503, 0.8671], ["O", 0.5378, 0.2301, 0.5336], ["O", 0.6532, 0.1145, 0.7428], ["O", 0.8558, 0.9861, 0.8564], ["O", 0.0506, 0.0539, 0.2066], ["O", 0.6233, 0.303, 0.858], ["Hf", 0.254, 0.6797, 0.4535], ["O", 0.3545, 0.068, 0.2757], ["O", 0.0633, 0.0091, 0.9783], ["O", 0.0824, 0.6397, 0.5473], ["Hf", 0.3883, 0.7272, 0.2007], ["Ge", 0.6858, 0.438, 0.8804], ["O", 0.7798, 0.9671, 0.6016], ["O", 0.1149, 0.6674, 0.3393], ["O", 0.3774, 0.7834, 0.5353], ["O", 0.3174, 0.2813, 0.4482], ["O", 0.3959, 0.8421, 0.7731], ["Ge", 0.3456, 0.1685, 0.1599], ["O", 0.8272, 0.7868, 0.7236], ["Ge", 0.5622, 0.369, 0.4678], ["Ge", 0.9733, 0.2601, 0.6329], ["O", 0.6811, 0.2354, 0.2046], ["Ge", 0.6243, 0.8825, 0.2508], ["O", 0.5923, 0.871, 0.6167], ["Ge", 0.1332, 0.6485, 0.1849], ["O", 0.2899, 0.8106, 0.3289], ["O", 0.8793, 0.5174, 0.5288], ["O", 0.8911, 0.279, 0.5159], ["Hf", 0.3211, 0.4198, 0.3239], ["O", 0.675, 0.647, 0.5416], ["O", 0.1757, 0.5008, 0.1979], ["Hf", 0.6297, 0.0599, 0.5816], ["O", 0.5085, 0.6555, 0.7086], ["O", 0.2429, 0.713, 0.1199], ["O", 0.0069, 0.962, 0.6771], ["O", 0.3177, 0.3084, 0.1976], ["O", 0.2767, 0.9, 0.9684], ["O", 0.6635, 0.1197, 0.9866], ["O", 0.4851, 0.8533, 0.2846], ["Ge", 0.4706, 0.7926, 0.6541], ["O", 0.2439, 0.1274, 0.0641], ["O", 0.8979, 0.7605, 0.5035], ["Ge", 0.6064, 0.5649, 0.6461], ["O", 0.1388, 0.3563, 0.3732], ["O", 0.8103, 0.37, 0.9123], ["O", 0.0934, 0.1895, 0.5852], ["Hf", 0.7884, 0.2043, 0.8777], ["O", 0.4754, 0.1704, 0.0876], ["O", 0.9529, 0.4769, 0.2922], ["Hf", 0.626, 0.6636, 0.0819], ["O", 0.6919, 0.3883, 0.4133]]}, "run_times": ["r²SCAN and HSE06 on the channel's crystal in our DFT code (4 atoms): 11 s on 16 vCPUs (Intel Xeon).", "melt, quench and vibrations of the glass with PET-MAD, 6 runs (105 atoms): 1,406 to 3,034 s each on 4 vCPUs (AMD EPYC).", "r²SCAN relaxation of the glass in our DFT code, 6 runs (105 atoms): 197 to 761 s each on 16 vCPUs (Intel Xeon).", "levels of the glass in our DFT code, once with HSE06 and twice with dielectric-dependent PBE0, 6 runs (105 atoms): 681 to 1,047 s each on 16 vCPUs (Intel Xeon).", "melt and quench of the insulator on the channel with PET-MAD, 10 runs (291 atoms): 1,148 to 2,631 s each on 16 vCPUs (AMD EPYC).", "r²SCAN relaxation of the stack in our DFT code, 10 runs (381 atoms): 416 to 1,495 s each on 16 vCPUs (Intel Xeon)."]}